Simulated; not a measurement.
{"formula": "Ba3Sc2O6", "space_group": "I4/mmm", "property": "vacancy", "of": {"defect": "Sc vacancy", "charge": 0}, "method": {"name": "r²SCAN supercell, relaxed in a fixed cell", "program": "dft", "known_error": "In 25 pure metals the vacancy's energy was 0.3 eV from the measured one on average and up to 1.1 eV off, and five vacancies other than O's in compounds with a gap were 0.2 to 1.1 eV too low; no alloy or metallic compound was checked, and of magnetic compounds only two oxides, whose O vacancies were 0.3 and 0.9 eV too high."}, "notes": ["It is in a supercell of 99 atoms that repeats every 12.4 Å.", "In the compound the chemical potential of Sc is at most its element's, and wherever it is lower, the vacancy costs less by as much.", "Only the neutral defect was calculated, though in a crystal with a gap a charged one may cost less.", "The remaining notes are on the crystal's structure and ground state.", "The gap in r²SCAN is typically 20 to 30% too narrow, by our tests."], "caution": "Some of these results are doubtful; see the notes after them.", "structure": {"cell": {"a": 4.149, "c": 21.417}, "sites": [["Ba", "2a", 0, 0, 0], ["Ba", "4e", 0, 0, 0.1817], ["Sc", "4e", 0, 0, 0.3971], ["O", "4e", 0, 0, 0.3058], ["O", "8g", 0, 0.5, 0.0856]], "relaxed_in": "r²SCAN", "starting_structure": "a calculated one, made by putting other elements into a structure from the Materials Project or the Crystallography Open Database and relaxing it with the learned potential PET-OMat"}, "values": {"formation_energy_with_its_atom_put_in_its_element_eV": 12.16, "the_same_with_no_atom_moved_eV": 13.72, "element_as": "hcp Sc (space group P6_3/mmc, ferromagnetic in r²SCAN, unlike the real metal; the moments lower that metal by about 40 meV per Sc atom)", "change_of_net_moment_muB": null}, "ground_state": {"method": "r²SCAN", "program": "dft", "energy_above_hull_meV_per_atom": 0, "magnetic_order": "none"}, "notes_on_the_results": {"notes": ["Relaxing moves the nearest atoms: 5 O by 0.27 Å outwards on average.", "It has no moment in this cell, where both spins share an odd number of electrons equally, though a lone vacancy would have at least one unpaired. A state with 3.0 μB lies 0.19 eV lower in this cell. It was set aside, since it lies higher once each has its estimated correction for band filling. That estimate is rough for such a vacancy, so its moment is unsure. The crystal's gap in r²SCAN is 2.41 eV, and the vacancy leaves 3.0 holes in the valence band or near it. Electrons or holes crowd the band of so small a cell, and an estimate of that, 0.69 eV, has been taken off the energy. Even so, the vacancy's energy can lie 0.5 eV from a lone one's.", "Many real oxides, nitrides and halides trap a hole on one or two anions beside a cation's vacancy, and a functional without exact exchange tends to spread it. So such a vacancy's empty levels may lie much deeper in the gap, and nothing here shows that it is a shallow acceptor.", "One Ba lies 9.0 Å away, about as far as the supercell reaches, yet its bond to one O, which is 6.2 Å from the defect, goes from 2.95 to 2.84 Å. So the distortion may be that of the defect and its copies together, and a lone one's may differ. A learned potential (PET-OMat) gave DFT its first guess. It also pushed the atoms around this vacancy to look for other minima, and the lowest that it reached in that way led DFT to a higher form. From the undistorted crystal, DFT reached the same energy. Four further starting structures for DFT had a new bond between two of the vacancy's anions, or one anion moved into the empty site. Those gave no clearly lower form. Also relaxed: the same site from a pushed guess, 0.13 eV higher, but 0.56 eV lower without our estimates for crowded bands (its largest move is O's 1.53 Å and its shortest new contact is O–O at 1.34 Å); the same site from a starting structure with an anion in the empty site, 0.21 eV higher, but 0.48 eV lower without our estimates for crowded bands (its largest move is O's 1.53 Å and its shortest new contact is O–O at 1.37 Å); the same site from a starting structure with bonded anions, 0.29 eV higher, but 0.39 eV lower without our estimates for crowded bands (its largest move is O's 0.81 Å and its shortest new contact is O–O at 1.34 Å)."]}, "run_times": {"this_property": ["The learned potential PET-OMat, relaxations of a supercell with a vacancy (98 atoms, 1 defect position): 61 s on 16 vCPUs (Intel Xeon).", "r²SCAN relaxation in a fixed cell, 15 runs (9 k-points): from 45 s (98 atoms, 5 steps) to 5.4 min (98 atoms, spin-polarised, 10 steps) on 16 vCPUs (AMD EPYC), summing to 34 min.", "r²SCAN single point, 19 runs (98 atoms): from 35 s (9 k-points) to 2.7 min (16 k-points, spin-polarised) on 16 vCPUs (AMD EPYC), summing to 31 min.", "r²SCAN single point, 2 runs (11 atoms): 7 s (81 k-points) and 8 s (144 k-points) on 4 vCPUs (AMD EPYC).", "r²SCAN single point (98 atoms, 9 k-points, spin-polarised): 12 min on 4 vCPUs (Intel Xeon).", "Together these used 18 vCPU-hours.", "Its runs, timed or not, include those on the perfect crystal, but not any shared ones behind its element's energy."]}}